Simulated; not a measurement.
{"formula": "TlInGeSe3", "space_group": "P2_1/m", "property": "Bader charges", "method": {"name": "r²SCAN+rVV10, with Bader's analysis of the density", "program": "our DFT code", "known_error": "In our tests on over 100 crystals, our DFT code's and VASP's mean charges of an element differed by 0.01 e in the median, and by about 0.3 e at most, in perchlorates, where our DFT code's match a calculation with all the electrons."}, "notes": ["Sites are numbered by element in the order of the structure's list, and are given only where an element's atoms differ by 0.05 e or more.", "A Bader charge is not an oxidation state: in a salt it's usually smaller, and in an alloy it also counts how the atoms share the space.", "Our own script averages the atoms' charges, and gives any maximum of the density on a bond between two like atoms of a non-metal or metalloid to those atoms.", "The values leave out spin–orbit coupling.", "The remaining notes are on the crystal's structure and ground state.", "Without spin–orbit coupling, a narrow gap in r²SCAN+rVV10 of a compound of Sb, Te, Hg or Tl can be too wide as well as too narrow."], "values": {"mean_charges_e": {"Tl": 0.59, "In": 1.24, "Ge": 0.58, "Se": -0.8}, "charges_of_unlike_sites_e": {"Se1": -0.79, "Se2": -0.87, "Se3": -0.75}, "mean_basin_volumes_Å3": {"Tl": 30.2, "In": 16.4, "Ge": 18.2, "Se": 31.7}}, "structure": {"cell": {"a": 8.227, "b": 3.884, "c": 10.759, "beta": 108.28}, "sites": [["Tl", "2e", 0.2343, 0.25, 0.2809], ["In", "2e", 0.6298, 0.25, 0.1535], ["Ge", "2e", 0.1307, 0.25, 0.5521], ["Se", "2e", 0.1184, 0.25, 0.7789], ["Se", "2e", 0.6172, 0.25, 0.8977], ["Se", "2e", 0.6522, 0.25, 0.4207]], "relaxed_in": "r²SCAN+rVV10", "starting_structure": "a calculated one from the Open Quantum Materials Database"}, "ground_state": {"method": "r²SCAN+rVV10", "program": "our DFT code", "energy_above_hull_meV_per_atom": 30, "magnetic_order": "none"}, "notes_on_the_results": {"notes": ["The basins leave out 2% of the cell, where the density is under 0.001 electrons per bohr³."]}, "run_times": {"this_property": ["Our DFT code, r²SCAN+rVV10 single point with Bader charges (12 atoms, 120 k-points): 23 s on 16 vCPUs (Intel Xeon)."]}}